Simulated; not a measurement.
{"defect": "a dangling bond on Si, backed by three Si (a centre of the Pb family)", "passivant": "Sb in place of the Si", "place": "0.9 Å into the Si from interface 1, Si(001) under SiO₂", "stack": "SiO₂ on Si(001) (model 3)", "series": ["one dangling bond's passivants (at H106, a dangling bond on Si, backed by three Si (a centre of the Pb family)) in a stack of SiO₂ on Si(001) (model 3), by the passivant", "Sb in place of the X (X is the site's own atom), at the dangling bond that H106 leaves in a stack of SiO₂ on Si(001) (model 3), and in stacks of the same bonding, by the channel's share of Ge"], "model": "The clean cell has 208 atoms and is 10.9 × 10.9 Å in the plane. It repeats 18 Å of Si and 12 Å of amorphous SiO₂, with no vacuum. In the plane the Si has r²SCAN's lattice constant (a = 5.444 Å). The film is one small, fully bonded network of about 2.2 g/cm³, which stands in for the glass. The channel's atoms with one, two and three bonds to O number 2, 5 and 2 at interface 1, and 2, 5 and 0 at interface 2. The cell is one of 48 networks that were annealed by switching bonds under a model of springs, with six H atoms on chosen sorts of site. The learned potential PET-MAD relaxed the lowest, and r²SCAN chose among eight for a low energy, a clean gap, a small field in the channel and a usual density. The cell was aged until 47 anneals and pushes with PET-MAD proposed nothing that r²SCAN put 0.01 eV lower. r²SCAN then relaxed its atoms and its period. A real interface has many local structures, and this is only one. The disorder of so small a cell leaves a built-in field of about 0.5 V/nm in the film, in HSE06, which shifts its levels with depth.", "method": "Plane-wave PAW DFT in our DFT code, with waves that fade out about a cutoff of 510 eV and end at 561, the one k-point (¼, ¼, ¼) and 0.01 eV of Gaussian smearing. The meta-GGA r²SCAN and the screened hybrid HSE06 each relaxed all the atoms, at a fixed lattice. The learned potential PET-MAD, which knows no charge, relaxed 10 starts of the bare defect and 15 with the passivant, and proposed their forms. Rough neutral single points, and then the relaxed states' orbitals, suggested which charges could be stable with the Fermi level between about -1.6 and 2.7 eV on HSE06's scale below. No charge past ±4 was tried, nor past ±2 in a cell that differs from the clean one only by an O atom or an added H. r²SCAN relaxed the likeliest forms, and any that were built by rule, with the charge +1, 0 or −1 when bare and 0, −1 or −2 with the passivant. HSE06 relaxed the lowest of them, and further starts. Each charge's lowest state was then solved again with a free spin and a search for lower electronic states. A charge counts only if it stays at the defect, and its periodic images are removed by this study's own solution of Komsa and Pasquarello's model for layered dielectrics. The single points are only of the charges that HSE06 holds. So small a cell can't show a shallow level. A layer's band edges are calculated apart, in the same functional on a k-mesh, and lined up by the potential at its inner atoms. They are the bulk material's, and lack a thin layer's confinement, though a monolayer's are those of the lone sheet. A crystal's have r²SCAN's shift from spin–orbit coupling, which nothing else has, and a glass's lie in the tails of its bands. No energy has vibrations or temperature.", "known_errors": "Against 10 measured activation energies of H₂'s reaction with dangling bonds and of the H's loss, with zero-point terms, HSE06 was 0.35 eV off on average (16% of their size). That missed our marks, but beat predicting no change between like cases. The others' mean misses were: HISS 0.36 eV (17%), r²SCAN 0.39 eV (18%). At the Si and Ge of a channel, its barriers counted from H₂ in the gas were on average 0.33 eV too low (21%), and its energies to free an H atom 0.48 eV too high (18%). Some of the measured barriers count from H₂ dissolved in the oxide, which could move that first error by 0.1 eV (6%) either way. Those are all in Si, SiGe, SiC or SiO₂, and no other material's, passivant's or step's energy was checked. r²SCAN's anharmonic X–H stretches were on average 2.6% from 12 measured ones, some of them on free surfaces. That failed our check, as it did no better between like cases than predicting no change. Against 10 measured levels of dangling bonds at Si and SiC under SiO₂, HSE06 was 0.58 eV off on average (28% of the gap). That failed our check, as it did no better between like cases than predicting no change. On Si its +1/0 levels were on average 0.31 eV too low (28%), and its 0/−1 levels 0.13 eV too high (12%). On SiC those of a C adatom over a second-layer C, which may not be the measured centre, were 2.01 eV too high (62%). Against 46 measured levels of main-group defects in bulk crystals, placed in the middle of such stacks' channels, HSE06 gave a value for 43, and was 0.13 eV off on average (7% of the gap). That missed our marks, but beat predicting no change between like cases. Against 24 measured levels of transition metals placed likewise, HSE06 was 0.18 eV off on average (13% of the gap). That passed our check. Against 9 measured levels in insulators, which are less surely assigned, HSE06 gave a value for 7, and was 0.54 eV off on average (8% of the insulator's calculated gap), mostly too low. That missed our marks, but beat predicting no change between like cases. Against 36 measured valence offsets at insulators, HSE06 was 0.73 eV off on average (36% of their size), mostly too low. That missed our marks, but beat predicting no change between like cases. HSE06's isotropic hyperfine couplings were a median of 22% from 9 measured ones. That missed our marks, but beat predicting no change between like cases. This stack's HSE06 barrier for holes from Si into amorphous SiO₂, as a mean over its interfaces, is 0.69 eV (15%) under the median of 4 laboratories' measurements. This stack's HSE06 barrier for electrons from the valence edge of Si into amorphous SiO₂, as a mean over its interfaces, is 0.55 eV (13%) under the median of 2 laboratories' measurements. A 4×4 k-mesh moved r²SCAN's formation energies of seven defects by up to 0.03 eV (about 1%) in a stack on Si that is 12 Å wide, and a Si vacancy's by 0.18 eV (about 5%) in one of 11 Å. The search for forms had one round unless the method says two, and it can miss a lower one, above all in a glass. After one round, a harder search put some charge over 0.1 eV lower in r²SCAN in 18 of 70 random defects, by 0.55 eV on average (19% of those formation energies) and up to 1.3. After two, a third round did so in 8 of 50 others, by 0.47 eV on average (23% of those formation energies) and up to 1.0. A state with fewer than two unpaired electrons had our DFT code's light search for lower electronic states, and its standard one lowered none of 180 such states. In 139 defects, VASP's r²SCAN levels on the same structures differed by 0.02 eV on average (0.8% of the first layer's HSE06 gap). In 73 cases drawn at random, a wider search from another seed found a passivated form over 0.1 eV lower in r²SCAN for 21, by up to 3.44 eV (74% of its binding energy). In 69 cases, VASP's r²SCAN binding energy on the same structures differed by 0.03 eV on average (0.5%).", "notes": ["Bare: At a level outside the gap of Si, one of the two charges would in time give its carrier to those bands. It stays at the defect here, since this thin cell's gap is wider or its own atoms hold it.", "With the passivant: Other charges were tried only in r²SCAN, which gave none that HSE06 took up. This cell can't show a shallow level."], "conventions": "Edges, levels and orbitals count from each functional's own valence edge of Si, where that layer comes nearest to the bare defect. A built-in field makes that edge vary with depth, which moves any energy that changes the charge. A binding energy is what it takes to remove the passivant, and a reaction energy is negative where passivation gives energy off. A solid element has its r²SCAN structure, a dense k-mesh, and no spin unless it's Cr, Mn, Fe, Co or Ni. An energy at an edge or at mid-gap has the Fermi level there in Si, and each defect in its lowest held charge. Atoms keep their numbers in the clean stack, added ones follow those, and z runs across the layers. Each near atom is at its periodic image nearest the defect, so a bond may cross the cell's edge. An IAO charge is an atom's charge in our DFT code's intrinsic atomic orbitals.", "band_edges_eV": {"HSE06": {"Si": {"valence": 0.0, "conduction": 1.13}, "amorphous SiO₂": {"valence": -3.42, "conduction": 4.05}}, "HISS": {"Si": {"valence": 0.0, "conduction": 1.41}, "amorphous SiO₂": {"valence": -3.92, "conduction": 4.62}}, "TASK": {"Si": {"valence": 0.0, "conduction": 1.0}, "amorphous SiO₂": {"valence": -3.24, "conduction": 5.26}}, "r²SCAN": {"Si": {"valence": 0.0, "conduction": 0.76}, "amorphous SiO₂": {"valence": -2.85, "conduction": 3.52}}, "G₀W₀ from HSE06, in the bulk crystal, on HSE06's scale, with no like correction to the defect's levels": {"known_error": "G₀W₀'s edges aren't shown to be better than the hybrids'. It has no vertex terms or vibrations, its gap of Si is 1.41 eV, or 26% over the 1.12 measured at room temperature, and a start from r²SCAN made seven crystals' gaps 6 to 15% narrower.", "Si": {"valence": -0.55, "conduction": 0.86}}}, "reaction_energy_at_mid-gap_eV": {"exchanging atoms with rhombohedral Sb and Si": {"HSE06": -0.94, "HISS": -1.0, "r²SCAN": -0.91}}, "effect on the gap of Si": {"bare, it has a deep level in the gap; with the passivant, it is neutral across the gap": ["HSE06", "HISS", "r²SCAN"]}, "lowest_held_charges_as_the_Fermi_level_rises_through_that_gap": {"bare": {"HSE06": ["0", "−1"], "HISS": ["+1", "0", "−1"], "TASK": ["0", "−1"], "r²SCAN": ["0", "−1"]}, "passivated": {"HSE06": ["0"], "HISS": ["0"], "r²SCAN": ["0"]}}, "charge_transition_levels_eV": {"bare": {"+1/0": {"HSE06": -0.01, "HISS": 0.08, "TASK": -0.31, "r²SCAN": -0.15}, "0/−1": {"HSE06": 0.85, "HISS": 1.19, "TASK": 0.57, "r²SCAN": 0.59}}, "passivated": "No deep level was found."}, "agreement_of_the_functionals": {"all_give_the_reaction_with_the_elements_one_sign": true, "all_give_one_effect_on_the_gap": true}, "bare_at_mid-gap_in_HSE06": [{"charge": "0", "net_spin_moment_mu_B": 1, "atoms": [{"atom": "Si100", "bonds_angstrom": {"Si105": 2.3, "Si92": 2.311, "Si93": 2.343}, "bond_angles_degrees": [102.0, 113.5, 113.9], "iao_charge": -0.08, "iao_charge_in_the_clean_stack": 0.04}], "largest_move_of_a_host_atom_angstrom": {"within 5 Å": 0.04, "beyond": 0.02}, "hirshfeld_spins": {"Si100": 0.57}, "hyperfine_couplings_MHz": [{"atom": "Si100", "isotope": "Si-29", "isotropic": -283.9, "principal_values": [-422.6, -215.1, -214.2]}, {"atom": "Si103", "isotope": "Si-29", "isotropic": -29.8, "principal_values": [-42.0, -24.3, -23.2]}, {"atom": "Si84", "isotope": "Si-29", "isotropic": -27.3, "principal_values": [-38.1, -22.2, -21.5]}, {"atom": "Si105", "isotope": "Si-29", "isotropic": 20.3, "principal_values": [10.5, 24.2, 26.2]}], "localised_orbitals": [{"eV": 1.25, "spin": "down", "filling": 0.0, "share_on_the_near_atoms": 0.77, "largest_shares": {"Si100": 0.42}}], "included_correction_for_periodic_images_eV": 0.0}], "passivated_in_HSE06": [{"charge": "0", "net_spin_moment_mu_B": 0, "atoms": [{"atom": "Sb209", "bonds_angstrom": {"Si105": 2.533, "Si92": 2.559, "Si93": 2.6}, "bond_angles_degrees": [90.6, 98.7, 100.5], "iao_charge": 0.06}], "new_bonds_angstrom": {"Si92–Sb209": 2.56, "Si93–Sb209": 2.6, "Si105–Sb209": 2.53}, "largest_move_of_a_host_atom_angstrom": {"within 5 Å": 0.1, "beyond": 0.05}, "included_correction_for_periodic_images_eV": 0.0, "near_atoms_angstrom": {"Sb209": [0.0, 0.0, 0.0], "Si105": [1.7, -1.38, 1.27], "Si92": [-0.89, -1.75, -1.64], "Si93": [1.88, 1.01, -1.48], "O174": [2.37, -0.13, 2.13], "O107": [-2.67, 1.87, -1.05], "O200": [1.12, -2.42, 2.41], "Si82": [0.51, 2.39, -2.78], "Si83": [-2.27, -0.48, -3.03], "O108": [-1.38, 3.59, 0.08], "Si99": [-1.92, -3.36, -0.29], "O190": [-2.65, -2.71, 1.02], "O172": [1.0, 1.75, 3.59], "Si135": [1.99, 0.47, 3.59], "Si97": [-2.89, 3.0, 0.08], "Si101": [3.57, 2.14, -0.25], "Si89": [-3.71, 0.84, -1.78]}}], "charges_tried_and_not_held_with_the_passivant": {"r²SCAN": {"−1": "an electron lay in the stack's own empty states, wholly or in part", "−2": "an electron lay in the stack's own empty states, wholly or in part"}}, "run_times": ["r²SCAN relaxation in our DFT code, 4 runs (207 to 208 atoms): 37 to 98 s each on 16 vCPUs (AMD EPYC).", "search of the defect's forms with the learned potential PET-MAD, 2 runs (207 atoms): 232 to 245 s each on 16 vCPUs (AMD EPYC).", "r²SCAN single point with a search for lower states in our DFT code, 4 runs (207 to 208 atoms): 67 to 292 s each on 16 vCPUs (AMD EPYC).", "r²SCAN rough single points on the proposed forms in our DFT code, 3 runs (207 atoms): 13 to 97 s each on 16 vCPUs (AMD EPYC, Intel Xeon).", "HSE06 relaxation in our DFT code (208 atoms): 17 s on one H200.", "HSE06 single point with a search for lower states in our DFT code, 4 runs (207 to 208 atoms): 24 to 36 s each on one H200.", "HSE06 relaxation in our DFT code, 3 runs (207 atoms): 138 to 348 s each on 16 vCPUs (AMD EPYC).", "HISS single point with a search for lower states in our DFT code, 4 runs (207 to 208 atoms): 42 to 53 s each on one H200.", "TASK single point with a search for lower states in our DFT code, 4 runs (207 to 208 atoms): 72 to 153 s each on 16 vCPUs (AMD EPYC).", "r²SCAN relaxation in our DFT code, 5 runs (207 atoms): 10 to 17 s each on one H100.", "r²SCAN single point with a search for lower states in our DFT code (207 atoms): 10 s on one H100.", "HSE06 relaxation in our DFT code (207 atoms): 13 s on one H100.", "HSE06 single point with a search for lower states in our DFT code (207 atoms): 28 s on one H100.", "HISS single point with a search for lower states in our DFT code (207 atoms): 42 s on one H100."]}